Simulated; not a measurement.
{"formula": "Fe3F8·2H2O", "space_group": "P-1", "property": "magnetic ground state among collinear orders", "method": {"name": "r²SCAN+U (U = 2.5 eV on Fe)", "program": "dft", "known_error": "On oxides and halides with a U in our tests, it told rightly whether a magnet has a net moment or is an antiferromagnet in 158 of 184, missed measured ordered moments by 0.3 μB on average, and gave an order to 10 of 11 that really have none. Its competing phases and elements may have used one too. Put on one zero, their energies agreed within 0.13 meV per atom in nine of ten, but about one magnetic run in fifty ended in another state."}, "notes": ["The moments are spins alone, and a site's is that within a sphere whose radius is about 0.4 of its atom's shortest bond.", "A label such as Fe3 counts that element's sites, in the structure's order.", "The crystal's structure is within 0.1 Å of space group C2/m.", "In our tests on five chlorides and bromides, the gap in r²SCAN with a U was up to 1.5 eV too narrow. We have tested no fluoride, whose gap may be several eV too narrow.", "With a U, an order of the d orbitals can distort a crystal far more than it really does."], "caution": "Some of these results are doubtful; see the notes after them.", "values": {"magnetic_order": "ferrimagnetic", "kind_of_order_is_decided_in_this_method": false, "net_moment_μB_per_formula_unit": 4.0, "magnetisation_T": 0.25, "site_moments_μB": {"Fe3": 3.51, "Fe2": 4.07, "Fe1": -4.07, "F4": 0.11, "F1": -0.06}, "list_of_orders": [{"order": "the ground state's order (spins opposed in all of the Fe–Fe pairs at 3.71 Å, all at 3.77 Å, half at 3.79 Å and all at 6.61 Å)", "energy_meV_per_magnetic_atom": -74}, {"order": "spins opposed in all of the Fe–Fe pairs at 3.71 Å, all at 3.77 Å, half at 3.79 Å and none at 6.61 Å", "energy_meV_per_magnetic_atom": -73}, {"order": "spins opposed in none of the Fe–Fe pairs at 3.71 Å, all at 3.77 Å, all at 3.79 Å and none at 6.61 Å", "energy_meV_per_magnetic_atom": -60}, {"order": "spins opposed in none of the Fe–Fe pairs at 3.71 Å, all at 3.77 Å, half at 3.79 Å and all at 6.61 Å", "energy_meV_per_magnetic_atom": -47}, {"order": "parallel spins", "energy_meV_per_magnetic_atom": 0}]}, "structure": {"cell": {"a": 5.297, "b": 5.3, "c": 7.389, "alpha": 71.39, "beta": 71.06, "gamma": 89.12}, "sites": [["Fe", "1a", 0, 0, 0], ["Fe", "1e", 0.5, 0.5, 0], ["Fe", "1f", 0.5, 0, 0.5], ["O", "2i", 0.2507, 0.7531, 0.4428], ["H", "2i", 0.1084, 0.8192, 0.3895], ["H", "2i", 0.3149, 0.6068, 0.3929], ["F", "2i", 0.1636, 0.0643, 0.7126], ["F", "2i", 0.1728, 0.6738, 0.0612], ["F", "2i", 0.3035, 0.1938, 0.0023], ["F", "2i", 0.4347, 0.3437, 0.2873]], "relaxed_in": "r²SCAN+U (U = 2.5 eV on Fe)", "starting_structure": "a measured one from the Crystallography Open Database"}, "ground_state": {"method": "r²SCAN+U", "program": "dft", "energy_above_hull_meV_per_atom": 0}, "notes_on_the_results": {"notes": ["By their coarse meshes of k-points, the list's energies can be several meV off.", "The crystal's relaxation began in space group C2/m with 17 atoms in the primitive cell, and didn't keep that symmetry.", "The magnetic order is undecided, since the lowest states are too close to rank with confidence. One of them has opposed spins and no net moment, and the values are for another. Spins are opposed in all of the Fe1–Fe2 pairs at 3.72 Å and in all at 3.77 Å. The pairs that F bridges at over 140° are Fe–F–Fe at 3.72 Å (147°), all opposed; and Fe–F–Fe at 3.79 Å (141 to 156°), 2/3 opposed.", "This is the lowest state found from 11 collinear starts. The list's distances and energies, per Fe, are from rougher runs with fewer k-points, on the structure relaxed from parallel spins. With the two compared states relaxed and with the full k-points, this state lies 76 meV per Fe below parallel spins. The list leaves out further states, from −42 up.", "The electrons with a U may settle in several states, and this is the lowest that a search found in this cell. The orbitals with a U have less symmetry than the starting structure, and the atoms were free to follow."]}}